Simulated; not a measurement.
{"film": "amorphous Y₂Si₂O₇", "guest": "Ti", "method": "Plane-wave PAW DFT in our DFT code, at Γ, in fixed periodic cells with one added atom of the guest. Many starts were proposed by a learned potential, and r²SCAN found every structure here, with a cutoff of 330 eV, coarse grids and a held total spin. Energies are single points at those structures, with a free spin and the program's search for lower electronic states, in r²SCAN, r²SCAN+rVV10 and PBEsol at 570 eV, and in HSE06 and DD-PBE0 at 510 eV. (The cutoffs are smooth, and the program's warnings quote their upper ends, 10% higher.) Another method may prefer another site, spin or path than r²SCAN's. DD-PBE0 is PBE0 with 1/ε∞ of exact exchange, here 0.32. A full shell with a wide gap was tested for a magnetic state only in r²SCAN. There is no spin–orbit coupling, and no thermal or zero-point term. A cell's highest filled and lowest empty Kohn–Sham levels are given where they lie at the guest, shifted for its images, which can put them outside the gap.", "cells": "The film is modelled by 5 periodic cells, with no surface, which were chosen from 8 for a low energy and a wide gap. They were quenched from the melt, with springs to keep hot anions from pairing: 5 by the learned potential NEP89, under 1 GPa, at a median of about 9 K/ps. The learned potential PET-MAD-S 1.6 then annealed each briefly and kept whichever of 210 or more local disturbances lowered it, and r²SCAN+rVV10 relaxed it to zero stress. This record uses 2 of them.", "check_against_measurements": "We found no measured energy of solution or charge level to check these against. Ten ions' bonds in silica, two silicate glasses and As₂Se₃ were a mean of 3.7% from those in X-ray absorption, and mostly too long, which missed our mark of 3%. The measured ions have compensating charges nearby, which these lack, and six are in a glass of another composition.", "known_errors": "Cells scatter by a median 0.14 eV, and in 10 trials another seed's first search moved the stablest energy by a mean of 0.15 eV (each about 6% of a typical one), and at worst by 0.65 eV. In cells four times as large, 9 energies at charge +1 moved by a mean of 0.02 eV (about 1%), 16 at +2 by 0.10 eV (2%), and 10 at higher charges by 0.25 eV (5%), and at worst by 0.53 eV. About a tenth of charged sites have a potential that is centred away from the guest, and can be further off. VASP's r²SCAN, at the same structures, differed from 21 energies of solution by a mean of 0.04 eV (1.5%). A search twice as hard found a site over 0.1 eV lower for 16 of 81 charges, and ended that much higher for 3. Real films have rarer and deeper sites, and other defects, than a few small cells do, and their density may differ.", "film_alone": {"atoms_in_a_cell": {"O": 70, "Si": 20, "Y": 20}, "density_g_per_cm3": 4.04, "r²SCAN_permittivity_at_Γ_as_a_median_of_three_cells": {"static": 10.99, "optical": 3.09}, "gap_at_Γ_eV": {"r²SCAN": 4.9, "r²SCAN+rVV10": 4.79, "PBEsol": 4.26, "HSE06": 6.02, "DD-PBE0": 7.46}}, "definitions": "An energy of solution is that of moving one atom from its own crystal (hcp Ti, relaxed in each semilocal method on a dense mesh), or from the vacuum, to the lowest site found in a cell. Any electrons go to or from the middle of that method's gap. A real contact sets another Fermi level, and each eV higher adds the charge × 1 eV, so a negative energy needn't mean that the metal dissolves. A charge is the whole cell's, and needn't be the guest's oxidation state. Its images are corrected by Kumagai and Oba's scheme. Charges from 0 to +4 were tried. A learned potential relaxed over 100 starts in a cell, in its voids and its bonds, and at each charge r²SCAN relaxed the lowest few and some others. In cell 1 r²SCAN also started from low sites found there for Ru, Ir and Mo. In cell 2 r²SCAN also started from low sites found there for Al, Co and Ni. The guest replaces no atom, so a slow reaction with the film could end lower. A charge has values only if r²SCAN leaves no loose electron, hole or spin in the film in at least half of the cells, though the film's own bonds may take up or give a pair of electrons. A level under 0 or over the gap lies in a band. Two of the film's atoms count as bonded up to 0.33 Å over their covalent radii's sum, unless both are Si, Ge, B or P and they share two or more N, O or C neighbours. A bond is listed as broken or made only if their distance also changes by over 0.5 Å, and a metal's contacts with metals, Si or Ge aren't listed.", "stablest_charge_at_mid-gap": {"r²SCAN": "+3", "r²SCAN+rVV10": "+3", "PBEsol": "+3", "HSE06": "+3", "DD-PBE0": "+3"}, "its_mean_energy_of_solution_eV": {"from_its_crystal": {"r²SCAN": -3.75, "r²SCAN+rVV10": -4.02, "PBEsol": -3.17}, "from_the_free_atom": {"r²SCAN": -8.4, "r²SCAN+rVV10": -8.9, "PBEsol": -8.99, "HSE06": -8.87, "DD-PBE0": -9.19}}, "references'_moments_μB": {"the_free_atom": {"r²SCAN": 4.0, "r²SCAN+rVV10": 4.0, "PBEsol": 4.0, "HSE06": 2.0, "DD-PBE0": 2.0}}, "mean_charge_levels_over_the_valence_edge_eV": {"r²SCAN": {"+4/+3": 2.02, "+3/+2": 3.66, "+2/0": 3.95}, "r²SCAN+rVV10": {"+4/+3": 2.02, "+3/+2": 3.65, "+2/0": 3.94}, "PBEsol": {"+4/+3": 2.06, "+3/+2": 3.41, "+2/+1": 3.43, "+1/0": 3.46}, "HSE06": {"+4/+3": 2.54, "+3/+2": 4.55, "+2/0": 4.8}, "DD-PBE0": {"+4/+3": 3.2, "+3/+2": 5.4, "+2/0": 5.69}}, "methods_agree_on": {"the_stablest_charge": true, "the_sign_from_its_crystal": true, "the_sign_from_the_free_atom": true}, "by_charge": {"0": {"mean_from_its_crystal_eV": {"r²SCAN": 0.47, "r²SCAN+rVV10": 0.32, "PBEsol": 0.73}, "mean_from_the_free_atom_eV": {"r²SCAN": -4.18, "r²SCAN+rVV10": -4.56, "PBEsol": -5.09, "HSE06": -3.75, "DD-PBE0": -3.61}, "r²SCAN_lowest_sites": {"cell 1": {"from_its_crystal_eV": 0.46, "film's_bonds_changed": {"broken": {"Y–O": 10, "Si–O": 1}, "made": {"Y–O": 9}}, "neighbours_Å": "O 1.94, O 2.10, O 2.20, O 2.43, Si 2.48", "guest's_Bader_charge_e": 1.52, "cell's_moment_μB": 2.0, "guest's_Hirshfeld_moment_μB": 1.38, "highest_filled_level": {"over_the_film's_valence_edge_eV": 4.02, "share_on_the_guest": 0.68}, "atoms_within_3.6_Å_of_the_guest_xyz": "O 1.85 -0.54 -0.25; O -0.20 -1.12 1.77; O -2.12 0.51 -0.32; O -0.03 0.38 -2.40; Si 0.87 2.06 1.06; Si -0.61 -2.66 1.78; Si -3.11 0.76 0.93; Y -1.18 0.43 3.13; Y 2.25 -1.00 -2.33; Si 0.87 1.62 -2.95; O -0.17 3.35 1.06; O 0.33 -3.44 0.69; O 2.31 2.69 0.54; O -2.96 -0.41 2.00"}, "cell 2": {"from_its_crystal_eV": 0.48, "film's_bonds_changed": {"broken": {"Y–O": 7, "Si–O": 2}, "made": {"Y–O": 8}}, "neighbours_Å": "O 2.00, O 2.04, O 2.14, O 2.25, O 2.27, Si 2.52", "guest's_Bader_charge_e": 1.68, "cell's_moment_μB": 2.0, "guest's_Hirshfeld_moment_μB": 1.25, "highest_filled_level": {"over_the_film's_valence_edge_eV": 3.09, "share_on_the_guest": 0.46}, "lowest_empty_level": {"over_the_film's_valence_edge_eV": 4.47, "share_on_the_guest": 0.21}, "atoms_within_3.6_Å_of_the_guest_xyz": "O -0.83 -0.81 1.63; O -0.54 -1.56 -1.19; O 0.65 0.92 -1.82; O -0.22 2.23 0.08; O -2.19 0.57 -0.13; Si 2.32 -0.54 0.84; Si -1.87 2.14 -0.19; Si 0.89 2.43 -1.22; Si 0.68 -2.70 -1.28; Y -2.69 -1.64 0.20; O 2.00 -1.97 -1.87; O 0.94 -3.32 0.20; O 2.82 0.56 1.96; Y 0.17 -2.64 2.35; O 2.40 2.54 -0.70"}}}, "+1": {"mean_from_its_crystal_eV": {"r²SCAN": -0.97, "r²SCAN+rVV10": -1.19, "PBEsol": -0.59}, "mean_from_the_free_atom_eV": {"r²SCAN": -5.62, "r²SCAN+rVV10": -6.06, "PBEsol": -6.42, "HSE06": -5.43, "DD-PBE0": -5.43}, "r²SCAN_lowest_sites": {"cell 1": {"from_its_crystal_eV": -1.14, "charge_correction_in_that_eV": 0.14, "film's_bonds_changed": {"broken": {"Y–O": 10, "Si–O": 1}, "made": {"Y–O": 9}}, "neighbours_Å": "O 1.82, O 2.08, O 2.10, O 2.30, Si 2.53", "guest's_Bader_charge_e": 1.77, "cell's_moment_μB": 1.0, "guest's_Hirshfeld_moment_μB": 0.82, "highest_filled_level": {"over_the_film's_valence_edge_eV": 2.51, "share_on_the_guest": 0.77}, "lowest_empty_level": {"over_the_film's_valence_edge_eV": 4.22, "share_on_the_guest": 0.69}, "atoms_within_3.6_Å_of_the_guest_xyz": "O 1.74 -0.51 -0.12; O -0.32 -0.98 1.81; O -2.01 0.57 -0.17; O -0.03 0.44 -2.25; Si 0.88 2.09 1.12; Si -0.67 -2.56 1.85; Y 2.25 -0.95 -2.27; Si -3.10 0.80 1.02; Si 0.87 1.69 -2.83; O 0.28 -3.34 0.78; O -0.22 3.31 1.09; O 0.66 -2.38 -2.55; Y -2.47 1.02 -2.39"}, "cell 2": {"from_its_crystal_eV": -0.8, "charge_correction_in_that_eV": 0.03, "film's_bonds_changed": {"broken": {"Y–O": 28, "Si–O": 1}, "made": {"Y–O": 21, "Si–O": 2}}, "neighbours_Å": "O 1.96, O 2.08, O 2.13, O 2.19, O 2.23", "guest's_Bader_charge_e": 1.66, "cell's_moment_μB": 1.0, "guest's_Hirshfeld_moment_μB": 1.43, "atoms_within_3.6_Å_of_the_guest_xyz": "O 0.00 1.93 -0.35; O 1.73 -0.30 -1.12; O -1.63 0.40 1.30; O -1.01 -1.67 -1.00; O 0.86 -1.21 1.66; O 0.41 1.75 2.26; Si 0.45 2.78 0.93; Si -1.19 0.93 2.78; Y -1.06 -0.59 -2.99; O -1.96 1.35 -2.21; Y -3.10 0.93 -0.37; Si 3.19 0.25 -0.60; O 3.15 0.37 1.00; Si -2.38 -2.46 -0.70; Si 0.98 -0.99 3.27"}}}, "+2": {"mean_from_its_crystal_eV": {"r²SCAN": -2.54, "r²SCAN+rVV10": -2.77, "PBEsol": -1.89}, "mean_from_the_free_atom_eV": {"r²SCAN": -7.18, "r²SCAN+rVV10": -7.65, "PBEsol": -7.72, "HSE06": -7.34, "DD-PBE0": -7.52}, "r²SCAN_lowest_sites": {"cell 1": {"from_its_crystal_eV": -2.33, "charge_correction_in_that_eV": 0.58, "film's_bonds_changed": {"broken": {"Y–O": 10, "Si–O": 1}, "made": {"Y–O": 6, "Si–O": 1}}, "neighbours_Å": "O 2.00, O 2.04, O 2.15, O 2.21, O 2.22", "guest's_Bader_charge_e": 1.58, "cell's_moment_μB": 2.0, "guest's_Hirshfeld_moment_μB": 1.47, "highest_filled_level": {"over_the_film's_valence_edge_eV": 3.38, "share_on_the_guest": 0.74}, "atoms_within_3.6_Å_of_the_guest_xyz": "O 1.91 0.36 -0.46; O -0.61 -0.82 1.77; O -0.07 2.14 0.17; O 0.88 -2.00 -0.35; O -0.29 0.49 -2.14; Si -1.59 2.63 -0.07; O -2.67 1.55 0.46; Y -1.37 -2.83 0.85; Y 2.95 -1.38 0.64; Y 2.12 2.51 -0.67; O 2.51 0.21 2.22; Y 2.23 -0.52 -2.46; Si 0.53 -3.04 -1.56; Si -1.04 1.77 -2.79; Y -2.55 0.39 2.34"}, "cell 2": {"from_its_crystal_eV": -2.75, "charge_correction_in_that_eV": 0.24, "film's_bonds_changed": {"broken": {"Y–O": 29, "Si–O": 1}, "made": {"Y–O": 24, "Si–O": 2}}, "neighbours_Å": "O 1.96, O 2.09, O 2.13, O 2.19, O 2.22", "guest's_Bader_charge_e": 1.67, "cell's_moment_μB": 2.0, "guest's_Hirshfeld_moment_μB": 1.43, "highest_filled_level": {"over_the_film's_valence_edge_eV": 3.21, "share_on_the_guest": 0.6}, "atoms_within_3.6_Å_of_the_guest_xyz": "O 0.02 1.93 -0.32; O 1.72 -0.30 -1.15; O -1.62 0.39 1.33; O -1.04 -1.65 -1.01; O 0.84 -1.20 1.67; O 0.41 1.78 2.32; Si 0.43 2.79 0.98; Si -1.22 0.91 2.82; Y -1.06 -0.57 -3.00; O -1.97 1.36 -2.17; Si 3.18 0.25 -0.60; Y -3.10 0.90 -0.32; O 3.11 0.36 1.00; Si -2.39 -2.47 -0.70; Si 0.96 -0.98 3.27"}}}, "+3": {"mean_from_its_crystal_eV": {"r²SCAN": -3.75, "r²SCAN+rVV10": -4.02, "PBEsol": -3.17}, "mean_from_the_free_atom_eV": {"r²SCAN": -8.4, "r²SCAN+rVV10": -8.9, "PBEsol": -8.99, "HSE06": -8.87, "DD-PBE0": -9.19}, "r²SCAN_lowest_sites": {"cell 1": {"from_its_crystal_eV": -3.4, "charge_correction_in_that_eV": 1.25, "film's_bonds_changed": {"broken": {"Y–O": 9, "Si–O": 1}, "made": {"Y–O": 5, "Si–O": 1}}, "neighbours_Å": "O 1.88, O 1.92, O 2.08, O 2.12, O 2.16", "guest's_Bader_charge_e": 1.98, "cell's_moment_μB": 1.0, "guest's_Hirshfeld_moment_μB": 0.87, "highest_filled_level": {"over_the_film's_valence_edge_eV": 2.2, "share_on_the_guest": 0.8}, "lowest_empty_level": {"over_the_film's_valence_edge_eV": 3.65, "share_on_the_guest": 0.72}, "atoms_within_3.6_Å_of_the_guest_xyz": "O 1.81 0.33 -0.39; O -0.67 -0.76 1.64; O -0.53 0.48 -1.96; O -0.14 2.11 0.19; O 0.84 -1.96 -0.31; Si -1.67 2.63 0.01; O -2.75 1.52 0.49; Y 2.05 2.53 -0.62; O 2.45 0.17 2.26; Y 2.26 -0.60 -2.42; Y 2.96 -1.44 0.72; Si 0.47 -3.03 -1.49; Si -1.19 1.78 -2.69; Y -1.51 -2.99 0.94; Y -2.63 0.39 2.39"}, "cell 2": {"from_its_crystal_eV": -4.11, "charge_correction_in_that_eV": 0.72, "film's_bonds_changed": {"broken": {"Y–O": 29, "Si–O": 1}, "made": {"Y–O": 24, "Si–O": 2}}, "neighbours_Å": "O 1.86, O 2.00, O 2.08, O 2.10, O 2.10", "guest's_Bader_charge_e": 2.04, "cell's_moment_μB": 1.0, "guest's_Hirshfeld_moment_μB": 0.88, "highest_filled_level": {"over_the_film's_valence_edge_eV": 2.14, "share_on_the_guest": 0.81}, "lowest_empty_level": {"over_the_film's_valence_edge_eV": 3.68, "share_on_the_guest": 0.76}, "atoms_within_3.6_Å_of_the_guest_xyz": "O 0.07 1.81 -0.42; O 0.75 -1.07 1.51; O 1.62 -0.28 -1.28; O -1.69 0.49 1.15; O -1.23 -1.24 -1.17; O 0.34 1.85 2.17; Si 0.38 2.82 0.81; Si -1.31 1.00 2.66; O 3.00 0.45 0.84; Si 3.08 0.33 -0.76; O -1.97 1.42 -2.27; Si 0.89 -0.88 3.14; Y -3.25 0.98 -0.49; Si -2.48 -2.27 -0.88; Y -1.16 -0.44 -3.32"}}}, "+4": {"mean_from_its_crystal_eV": {"r²SCAN": -3.32, "r²SCAN+rVV10": -3.64, "PBEsol": -3.09}, "mean_from_the_free_atom_eV": {"r²SCAN": -7.97, "r²SCAN+rVV10": -8.52, "PBEsol": -8.92, "HSE06": -8.4, "DD-PBE0": -8.66}, "r²SCAN_lowest_sites": {"cell 1": {"from_its_crystal_eV": -3.09, "charge_correction_in_that_eV": 2.23, "film's_bonds_changed": {"broken": {"Y–O": 9, "Si–O": 1}, "made": {"Y–O": 5, "Si–O": 1}}, "neighbours_Å": "O 1.78, O 1.83, O 1.97, O 1.97, O 2.09", "guest's_Bader_charge_e": 2.3, "cell's_moment_μB": 0, "lowest_empty_level": {"over_the_film's_valence_edge_eV": 2.16, "share_on_the_guest": 0.78}, "atoms_within_3.6_Å_of_the_guest_xyz": "O 1.74 0.33 -0.18; O -0.70 -0.78 1.50; O -0.59 0.38 -1.84; O -0.23 1.94 0.28; O 0.80 -1.87 -0.47; Si -1.75 2.55 0.12; O -2.83 1.46 0.60; Y 2.15 -0.71 -2.33; Y 2.03 2.55 -0.52; Si -1.24 1.70 -2.60; O 2.48 0.12 2.35; Y 2.96 -1.51 0.84; Si 0.37 -3.08 -1.50"}, "cell 2": {"from_its_crystal_eV": -3.56, "charge_correction_in_that_eV": 1.6, "film's_bonds_changed": {"broken": {"Y–O": 28, "Si–O": 1}, "made": {"Y–O": 22, "Si–O": 2}}, "neighbours_Å": "O 1.80, O 1.89, O 1.97, O 1.98, O 2.01", "guest's_Bader_charge_e": 2.37, "cell's_moment_μB": 0, "lowest_empty_level": {"over_the_film's_valence_edge_eV": 1.68, "share_on_the_guest": 0.79}, "atoms_within_3.6_Å_of_the_guest_xyz": "O 0.15 1.75 -0.37; O 0.73 -0.90 1.49; O -1.18 -1.11 -1.12; O 1.57 -0.26 -1.18; O -1.58 0.54 1.11; O 0.36 1.95 2.20; Si 0.42 2.88 0.82; Si -1.30 1.08 2.65; Si 3.08 0.40 -0.74; O 3.04 0.50 0.86; O -1.95 1.50 -2.26; Si 0.89 -0.77 3.15; Si -2.47 -2.17 -0.87; Y -3.32 1.10 -0.54; Y -1.17 -0.35 -3.36"}}}}, "doubts": ["Some of these results are doubtful; see the notes after them."], "notes_on_the_results": {"doubts": ["At charge +1 in cell 2, in r²SCAN, r²SCAN+rVV10, PBEsol, HSE06 and DD-PBE0, an electron lies in the film, away from the guest."]}, "run_times": ["the guest's starting places, by geometry alone, 2 runs: 9 to 14 s each on 4 vCPUs (AMD EPYC 9755).", "relaxations with a learned potential, and not DFT, 20 runs (111 atoms): 7 to 39 s each on one shared H100.", "relaxations at each charge, in r²SCAN at the searches' cutoff, in our DFT code, 2 runs (111 atoms): 187 to 192 s each on one H100.", "relaxations at each charge, in r²SCAN at the searches' cutoff, in our DFT code, 12 runs (111 atoms): 173 to 2,932 s each on 4 vCPUs (AMD EPYC 9755).", "relaxations of the film with the guest taken out, in r²SCAN at the searches' cutoff, in our DFT code, 9 runs (110 atoms): 212 to 1,138 s each on 4 vCPUs (AMD EPYC 9755).", "single points in r²SCAN, with the search for lower states, in our DFT code, 9 runs (110 atoms): 184 to 429 s each on 8 vCPUs (AMD EPYC 9755).", "single points in r²SCAN, then r²SCAN+rVV10, then PBEsol, with the search for lower states, in our DFT code, 12 runs (110 to 111 atoms): 135 to 454 s each on 8 vCPUs (AMD EPYC 9755, Intel Xeon).", "single points in HSE06, then DD-PBE0, with the search for lower states, in our DFT code, 2 runs (110 atoms): 15 to 20 s each on one H200.", "single points in HSE06, then DD-PBE0, with the search for lower states, in our DFT code, 10 runs (111 atoms): 16 to 46 s each on one H100.", "the free atom in r²SCAN, in our DFT code (1 atoms): 245 s on 8 vCPUs (AMD EPYC).", "the free atom in r²SCAN+rVV10, in our DFT code (1 atoms): 95 s on 8 vCPUs (AMD EPYC).", "the free atom in PBEsol, in our DFT code (1 atoms): 60 s on 8 vCPUs (AMD EPYC).", "the free atom in HSE06, in our DFT code (1 atoms): 80 s on 8 vCPUs (AMD EPYC).", "the free atom in DD-PBE0, in our DFT code (1 atoms): 116 s on 8 vCPUs (AMD EPYC 9755).", "the guest's own crystal, relaxed in r²SCAN, in our DFT code (2 atoms): 14 s on 8 vCPUs (AMD EPYC).", "the guest's own crystal, relaxed in r²SCAN+rVV10, in our DFT code (2 atoms): 18 s on 8 vCPUs (AMD EPYC).", "the guest's own crystal, relaxed in PBEsol, in our DFT code (2 atoms): 10 s on 8 vCPUs (AMD EPYC)."]}